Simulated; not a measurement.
{"formula": "MgZnSe2", "space_group": "I-42d", "property": "large polarons", "method": {"name": "r²SCAN+rVV10, by Fröhlich's model and Feynman's solution of it, from the band masses, the Born charges and the vibrations at Γ, with the response to a field in r²SCAN", "program": "dft", "known_error": "In our tests on six simple semiconductors and halides, the electrons' coupling lay within 20% of the value that follows from measurements in five (listed by Devreese, arXiv:cond-mat/0004497) and was half of it in CuCl (whose measured phonon we took from memory), and holes, edges of d or f bands and compounds of Pb, Bi or Po weren't tested."}, "notes": ["Spin–orbit coupling is left out. Where the edge is made of the p, d or f levels of Se, it can change a mass severalfold, and the other values change with the mass.", "Masses are in electron masses, at the polar phonons' energy from each band edge, and α is the Fröhlich coupling. The model leaves out short-range forces, which can trap a carrier whatever its α.", "The remaining notes are on the crystal's structure and ground state.", "The gap in r²SCAN+rVV10 is typically 20 to 30% too narrow, by our tests."], "structure": {"cell": {"a": 5.8, "c": 11.514}, "sites": [["Mg", "4a", 0, 0, 0], ["Zn", "4b", 0, 0, 0.5], ["Se", "8d", 0.2657, 0.25, 0.125]], "relaxed_in": "r²SCAN+rVV10", "starting_structure": "a calculated one from the Alexandria database"}, "values": {"electron_frohlich_coupling": 0.547, "electron_polaron_binding_meV": 20, "electron_polaron_mass_m_e": 0.19, "hole_frohlich_coupling": 1.29, "hole_polaron_binding_meV": 47, "hole_polaron_mass_m_e": 1.2, "mean_longitudinal_polar_phonon_meV": 36}, "ground_state": {"method": "r²SCAN+rVV10", "program": "dft", "energy_above_hull_meV_per_atom": 25, "magnetic_order": "none"}, "notes_on_the_results": {"notes": ["ε∞ is 5.17 and ε₀ is 7.86, and 1/ε∞ − 1/ε₀, as a mean over directions, is 0.0664. The longitudinal polar modes that screen most lie between 27 and 41 meV.", "Electrons, at Γ: the conductivity mass is 0.18, and α uses ⟨√m⟩² = 0.18. Summed over the polar modes, α is 0.55, and with a mean phonon of 36 meV the length √(ħ/2mω) is 24.7 Å. The polaron is bound by 19.6 meV, and its mass is 0.19.", "Holes, at Γ: the conductivity mass is 0.94, and α uses ⟨√m⟩² = 0.98, over 3 bands. Summed over the polar modes, α is 1.29, and with a mean phonon of 36 meV the length √(ħ/2mω) is 10.5 Å. The polaron is bound by 46.8 meV, and its mass is 1.2. By direction and band, the masses run from about 0.17 to 3.1 or more, so one mass stands for them only roughly."]}, "run_times": {"this_property": ["r²SCAN+rVV10 finite-difference Γ-point phonons with their ground state (8 atoms, 75 k-points): 30 s on 16 vCPUs (AMD EPYC).", "r²SCAN DFPT permittivity and Born charges with their ground state (8 atoms, 75 k-points, 75-point k-mesh for the density and further k-points of its own for the field's response): 34 s on 4 vCPUs (AMD EPYC).", "r²SCAN+rVV10 single point with band energies (8 atoms, 75 k-points, bands at 49 k-points): 15 s on 4 vCPUs (AMD EPYC).", "Together these used 11 vCPU-minutes."]}}